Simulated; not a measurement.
{"formula": "C22H32CoN2O10", "space_group": "P1", "property": "band gap", "method": {"name": "HSE06, without phonons or spin–orbit coupling", "program": "dft", "known_error": "In our tests on 44 magnetic insulators of 3d metals, HSE06 missed the measured gap, mostly an edge of absorption, by 0.7 eV on average, and was usually too wide."}, "notes": ["Excitations within a partly filled d shell can absorb light far below this gap.", "Coordinates of k are in the reciprocal axes of the conventional cell.", "The remaining notes are on the crystal's structure and ground state.", "r²SCAN+rVV10 can choose the wrong magnetic order, or give one to a crystal that really has none."], "caution": "The crystal's structure or ground state is in some doubt; see the notes after the results.", "values": {"band_gap_eV": 4.15, "gap_type": "direct", "valence_top_at": "zone-boundary point k = (0, 0.5, 0)", "conduction_bottom_at": "zone-boundary point k = (0, 0.5, 0)", "least_direct_gap_eV": 4.15}, "structure": {"cell": {"a": 7.038, "b": 7.329, "c": 11.218, "alpha": 85.43, "beta": 75.92, "gamma": 85.77}, "sites": [["N", "1a", -0.01, -0.0002, 0.0001], ["N", "1a", 0.1714, 0.2119, 0.2982], ["H", "1a", -0.017, 0.2536, 0.9006], ["H", "1a", 0.0896, 0.7446, 0.5975], ["H", "1a", 0.0592, 0.0644, 0.8069], ["H", "1a", 0.1066, 0.1483, 0.4918], ["H", "1a", 0.0997, 0.4726, 0.3751], ["H", "1a", 0.1336, 0.8504, 0.3899], ["H", "1a", 0.1277, 0.785, 0.8847], ["H", "1a", 0.1385, 0.3586, 0.7044], ["H", "1a", 0.2504, 0.4756, 0.2249], ["H", "1a", 0.2807, 0.3704, 0.9927], ["H", "1a", 0.3652, 0.0249, 0.8922], ["H", "1a", 0.3872, 0.5762, 0.4261], ["H", "1a", 0.4096, 0.0239, 0.3075], ["H", "1a", 0.4211, 0.2381, 0.3698], ["H", "1a", 0.3751, 0.8791, 0.6661], ["H", "1a", 0.4693, 0.2215, 0.2075], ["H", "1a", 0.4205, 0.7433, 0.2222], ["H", "1a", 0.5112, 0.7045, 0.8283], ["H", "1a", 0.5516, 0.523, 0.039], ["H", "1a", 0.6186, 0.6621, 0.2545], ["H", "1a", 0.5946, 0.9812, 0.4676], ["H", "1a", 0.6695, 0.2008, 0.8207], ["H", "1a", 0.6917, 0.5026, 0.4735], ["H", "1a", 0.7155, 0.9229, 0.1081], ["H", "1a", 0.7439, 0.4381, 0.0807], ["H", "1a", 0.7131, 0.1427, 0.0287], ["H", "1a", 0.731, 0.941, 0.9471], ["H", "1a", 0.801, 0.5744, 0.88], ["H", "1a", 0.8598, 0.3537, 0.629], ["H", "1a", 0.9072, 0.8121, 0.2808], ["H", "1a", 0.9024, 0.2155, 0.4289], ["H", "1a", 0.9585, 0.7154, 0.0184], ["Co", "1a", 0.0867, 0.0981, 0.1497], ["C", "1a", -0.0018, 0.939, 0.4044], ["C", "1a", 0.0427, 0.1359, 0.413], ["C", "1a", 0.071, 0.1238, 0.8916], ["C", "1a", 0.0741, 0.8105, 0.9823], ["C", "1a", 0.1256, 0.4106, 0.2866], ["C", "1a", 0.2344, 0.7539, 0.0484], ["C", "1a", 0.2829, 0.1571, 0.888], ["C", "1a", 0.2968, 0.3513, 0.689], ["C", "1a", 0.3805, 0.1716, 0.2962], ["C", "1a", 0.3915, 0.2651, 0.7752], ["C", "1a", 0.4052, 0.4353, 0.5799], ["C", "1a", 0.5327, 0.8525, 0.6515], ["C", "1a", 0.5955, 0.267, 0.7535], ["C", "1a", 0.6089, 0.433, 0.557], ["C", "1a", 0.6078, 0.7584, 0.7441], ["C", "1a", 0.6547, 0.91, 0.5397], ["C", "1a", 0.7018, 0.3507, 0.6452], ["C", "1a", 0.7741, 0.002, 0.0221], ["C", "1a", 0.8102, 0.7199, 0.7239], ["C", "1a", 0.8568, 0.873, 0.5209], ["C", "1a", 0.9337, 0.7805, 0.613], ["C", "1a", 0.9516, 0.4542, 0.2306], ["O", "1a", 0.2748, 0.8628, 0.1201], ["O", "1a", 0.2855, 0.2357, 0.0024], ["O", "1a", 0.3033, 0.5163, 0.5004], ["O", "1a", 0.3159, 0.5975, 0.0304], ["O", "1a", 0.4789, 0.6903, 0.2886], ["O", "1a", 0.6878, 0.4764, 0.0106], ["O", "1a", 0.8693, 0.612, 0.2391], ["O", "1a", 0.8959, 0.62, 0.8045], ["O", "1a", 0.8994, 0.3308, 0.1741], ["O", "1a", 0.9187, 0.9412, 0.2978]], "relaxed_in": "r²SCAN+rVV10", "starting_structure": "a measured one from the Crystallography Open Database"}, "ground_state": {"method": "r²SCAN+rVV10", "program": "dft", "energy_above_hull_meV_per_atom": 148, "band_gap_eV": 1.99, "magnetic_order": "ferromagnetic", "kind_of_order_is_decided_in_this_method": false}, "notes_on_the_results": {"notes": ["Both edges belong to the minority spin.", "The valence bands are as high at the zone-boundary point k = (0, 0.5, 0.5), to within 0.01 eV.", "The remaining notes are on the crystal's structure and ground state.", "Its volume ends 6% smaller than in the measured structure from which it began. The calculation leaves out thermal and zero-point expansion.", "The magnetic order is undecided, since the lowest states are too close to rank with confidence. The spins lie 7.0 Å or more apart and hardly couple, so they would be paramagnetic at all but the lowest temperatures."]}, "run_times": {"this_property": ["HSE06 single point with band energies (67 atoms, 18 k-points, bands at 6 k-points, spin-polarised): 2.3 min on 32 vCPUs (Intel Xeon)."]}}